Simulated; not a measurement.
{"formula": "Zn(HSO4)2", "space_group": "P2_1/c", "property": "band gap under pressure", "method": {"name": "r²SCAN, from cells of slightly less and more volume with the shape and atoms relaxed, at 0 K", "program": "dft", "known_error": "In our tests of r²SCAN on nine mostly stiff crystals without moments, the gap's dE/d ln V was on average 1.0 eV from the measured one and its dE/dP 7 meV per GPa, though a soft crystal's error per GPa can be many times that."}, "notes": ["The remaining notes are on the crystal's structure and ground state.", "The gap in r²SCAN is typically 20 to 30% too narrow, by our tests."], "structure": {"cell": {"a": 4.888, "b": 8.324, "c": 8.061, "beta": 117.83}, "sites": [["Zn", "2a", 0, 0, 0], ["H", "4e", 0.4257, 0.018, 0.6481], ["S", "4e", 0.3296, 0.6785, 0.2778], ["O", "4e", 0.0664, 0.6278, 0.3027], ["O", "4e", 0.3029, 0.6522, 0.7208], ["O", "4e", 0.3175, 0.5869, 0.1063], ["O", "4e", 0.3737, 0.1469, 0.0585]], "relaxed_in": "r²SCAN", "starting_structure": "a calculated one from the Materials Project"}, "values": {"gap_slope_with_pressure_meV_per_GPa": 125, "gap_slope_with_log_volume_eV": -4.31, "least_direct_gap_slope_with_log_volume_eV": -4.31, "hydrostatic_bulk_modulus_GPa": 34.4}, "ground_state": {"method": "r²SCAN", "program": "dft", "energy_above_hull_meV_per_atom": 0, "band_gap_eV": 5.77, "magnetic_order": "none"}, "notes_on_the_results": {"notes": ["With 2% less and more volume (steps of 0.02 in ln V), and the shape and atoms relaxed, the pressure changes by +0.72 and −0.65 GPa, which is a bulk modulus of 34.4 GPa. Each 1% of volume changes a by 0.31%, b by 0.02% and c by 0.58%, and the angles too.", "The r²SCAN gap changes by +86 meV when squeezed and by −87 meV when stretched, so dE/d ln V is −4.31 eV and dE/dP is 125.3 meV per GPa.", "The gap stays direct, so the least direct gap has nearly the same slope."]}, "run_times": {"this_property": ["r²SCAN relaxation in a fixed cell, 9 runs (26 atoms, 144 k-points): from 16 s (3 steps) to 37 s (7 steps) on 16 vCPUs (AMD EPYC), summing to 3.9 min.", "r²SCAN single point with band energies, 3 runs (26 atoms, 36 k-points): from 9 s to 10 s (both of those: bands at 56 k-points) on 16 vCPUs (AMD EPYC), summing to 28 s.", "Together these used 69 vCPU-minutes."]}}